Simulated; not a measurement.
{"formula": "BaSrSn2Bi", "space_group": "Imm2", "property": "optical response and colour of a metal", "method": {"name": "r²SCAN+rVV10", "program": "dft", "known_error": "In our tests on 21 metals, its reflectance near 633 nm missed the measured one by 4 percentage points in the median, but by 19 to 28 in copper, TiN and AuAl₂, and in an earlier test by 38 in VN."}, "notes": ["The spectrum is that of independent particles, without local fields or spin–orbit coupling. The free electrons' damping isn't calculated, but taken as 0.1 eV. The transitions between bands are smeared by 0.1 eV, and their lifetimes, which would smooth peaks and dips, are left out.", "A reflectance is a flat surface's at normal incidence, and the colour is that of its mirror reflection in daylight. They and ε are means over polarisations. The film is free-standing and has that mean ε, and the sunlight is AM1.5G. The sphere is far smaller than the wavelength, and a value for a range is a mean over photon energy. The dip is the lowest clear local minimum from 390 to 750 nm, and its place is only rough.", "The lowest plasmon is taken as the first energy at which ε₁ rises through zero with an ε₂ under 2, or under 5 if that zero is sharp. The strongest peak of energy loss can lie far higher. Over 8 eV ε₁ often grazes zero, so the plasmon can be many eV wide, and another zero could have counted. Its energy hasn't been tested against measurement."], "values": {"unscreened_plasma_energy_of_free_electrons_eV": 2.62, "least_unscreened_plasma_energy_over_polarisations_eV": 2.45, "polarisation_of_plasmon_and_onset": "along c", "lowest_plasmon_eV": 10.46, "interband_onset_eV": null, "reflectance_percent": {"450 nm": 39, "550 nm": 42, "633 nm": 41, "650 nm": 41}, "permittivity_at_633_nm": {"ε1": 5.1, "ε2": 13}, "dip_in_reflectance": {"wavelength_nm": 460, "reflectance_percent": 39}, "interband_ε2": {"0.5 eV": 8.3, "0.75 eV": 10, "1 eV": 13, "1.25 eV": 15, "1.5 eV": 14, "2 eV": 13, "3 eV": 12, "5 eV": 6.5}, "colour_CIELAB": {"L*": 71, "a*": -2, "b*": 3, "C*": 3}, "sunlight_absorbed_by_an_opaque_piece_percent": 58, "daylight_through_a_10_nm_film_percent": 34, "width_of_hyperbolic_range_eV": 0.0, "absorption_of_a_small_sphere_in_water_um2_per_um3": {"400 to 700 nm": 14, "700 to 1350 nm": 6.4}, "mean_interband_ε2_from_800_to_2500_nm": 12}, "structure": {"cell": {"a": 4.677, "b": 4.966, "c": 15.743}, "sites": [["Ba", "2a", 0, 0, 0], ["Sr", "2b", 0, 0.5, 0.2462], ["Sn", "2a", 0, 0, 0.407], ["Sn", "2b", 0, 0.5, 0.7987], ["Bi", "2a", 0, 0, 0.5914]], "relaxed_in": "r²SCAN+rVV10", "starting_structure": "a calculated one from the Alexandria database"}, "ground_state": {"method": "r²SCAN+rVV10", "program": "dft", "energy_above_hull_meV_per_atom": 95, "magnetic_order": "none"}, "notes_on_the_results": {"notes": ["The free electrons' plasma energy is 2.62 eV (2.5 along a, 2.5 along b and 2.9 along c). The plasmon is given for light polarised along c, where the crystal conducts best. That polarisation's ε₁ first rises through zero at 0.49 eV, but with an ε₂ of 13 that is too damped to count as a plasmon. The lowest zero that is sharp, or has little loss, is the plasmon at 10.46 eV.", "Up to 8 eV, the mean ε₂ of the transitions between bands has local peaks of 15 at 1.2 eV and 12 at 3.6 eV. For light polarised along c, the ε₂ of the transitions between bands is already over 1 at 0.3 eV, the lowest energy that is looked at, so no onset is given. A clear window, in which it stays under 1 just above the plasmon, is looked for only where the plasmon lies under 5 eV.", "At 633 nm, by axis, ε is 9.3 + 17i along a, 6.5 + 4.4i along b and −0.44 + 19i along c. Depending on the polarisation, it reflects 46% along a, 25% along b and 54% along c, a contrast of 29 points.", "The absorption of a small sphere of it in water has no strong, clear peak between 0.5 and 5 eV, but rises to 75 μm² per μm³ by 5 eV. The sphere's plasmon needs ε₁ near −3.5 and a small ε₂.", "From 2.73 eV to 5.29 eV, ε₁ is negative for one polarisation and positive for another, and that is the widest of several such stretches. But to count as hyperbolic it has to be larger in size than ε₂ in both, and no such range is 0.05 eV wide. Within that stretch it comes nearest at 4.05 eV, where ε is −1.3 + 8.7i along a, 4.5 + 7.3i along b and −7.0 + 11i along c."]}, "run_times": {"this_property": ["r²SCAN+rVV10 single point with independent-particle optics (5 atoms, 336 k-points, 84-point k-mesh for the optics, 91 bands, k·p interpolation between the k-points): 48 s on 4 vCPUs (AMD EPYC)."]}}